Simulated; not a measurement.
{"formula": "SrVO(PO4)", "space_group": "C2/c", "property": "lattice thermal conductivity", "of": {"temperature_K": 600}, "method": {"name": "the phonons' Boltzmann equation with three-phonon, four-phonon and isotope scattering but none by spins, and wave-like tunnelling between branches, on forces from r²SCAN+U", "program": "The DFT code, phono3py 4.13 and FourPhonon 1.3, with our own scripts for the force constants", "known_error": "In our test of r²SCAN near 300 K on 7 crystals with such strongly damped phonons, it was typically a factor of 1.4 from the measured value, and mostly too low. None of those was a metal or a magnet, or held hydrogen."}, "notes": ["The crystal is taken as perfectly ordered, and any mixing of its elements on one kind of site, as in a solid solution, would usually lower the conductivity, and greatly if their masses differ widely.", "The conductivity is a mean over directions, for the perfect lattice as it is at 0 K, whether or not that survives to this temperature.", "The force constants were fitted to the forces in 86 randomly displaced supercells, with Born charges found by perturbation theory with PBEsol+U, on the crystal as relaxed in that, with a U of 2.4 eV on V.", "The forces are those of the ferromagnetic state that was calculated, at 0 K. Heat that the spins carry is left out, and so is their scattering of phonons. That scattering would lower the lattice's part, above all where the spins are disordered. In our test at 300 K, MnF₂, MnO and MnTe, and NiO and Fe₂O₃ with a U, came out at 0.7 to 1.4 times their measured conductivities, but Cr₂O₃ at 3.4 times.", "The strongest bonds set the cubic forces' share, which says little of a loosely held atom.", "The carriers' medians are weighted by the heat that each mode carries, and that of the free path needn't be the product of the other two. These medians follow whichever modes still carry the heat, so more scattering can raise them.", "Branches are counted from the lowest at each wavevector.", "The phonons' mesh has 490 wavevectors, and a listed mode's share of the heat is that of all its equivalent wavevectors together. The modes nearest Γ also stand for the longer waves that the mesh misses, so their shares, and those of the lowest frequencies, depend on the mesh.", "Tunnelling between branches is in the conductivity, and is left out of the shares of the heat and of the medians.", "The heat capacity and the diffusivity too are the vibrations' alone.", "Wavevectors q are in the reciprocal axes of the conventional cell.", "The remaining notes are on the crystal's structure and ground state.", "In our tests on oxides, the gap in r²SCAN with a U missed measured ones by 0.5 eV on average, and was about as often too wide as too narrow.", "r²SCAN+U can choose the wrong magnetic order, or give one to a crystal that really has none."], "caution": "Some of these results are doubtful; see the notes after them.", "values": {"conductivity_W_per_m_K": 2.3, "conductivity_by_axis_W_per_m_K": {"a": 2.3, "b": 2.0, "c": 2.5}, "isotopically_pure_conductivity_W_per_m_K": 2.3, "conductivity_in_100_nm_grains_W_per_m_K": 2.1, "conductivity_by_axis_within_one_100_nm_grain_W_per_m_K": {"a": 2.0, "b": 1.9, "c": 2.4}, "frequency_below_which_heat_is_carried_in_100_nm_grains_cm-1": {"50%": 112, "90%": 625}, "percent_of_heat_by_the_lowest_three_branches_in_100_nm_grains": 42, "lattice_thermal_diffusivity_mm2_per_s": 0.76, "isochoric_heat_capacity_MJ_per_m3_K": 3.03, "heat_carriers": {"median_free_path_nm": 3.3, "median_speed_km_per_s": 3.0, "median_lifetime_ps": 1.3, "percent_of_heat_capacity_that_carries_half_the_heat": 2.1}, "frequency_below_which_heat_is_carried_cm-1": {"50%": 98, "90%": 623}, "percent_of_heat_by_frequency_cm-1": {"0 to 100": 50, "100 to 200": 22, "200 to 300": 7, "300 to 400": 3, "400 to 500": 4, "500 to 600": 3, "600 to 700": 9, "over 700": 3}, "percent_of_heat_by_branch": {"1": 12, "2": 18, "3": 17, "4": 9, "5": 5, "6": 4, "7 to 48": 35}, "modes_that_carry_the_most_heat": [{"branch": 2, "at": "q = (0, 0, 1/7)", "equivalent_wavevectors": 2, "frequency_cm-1": 27, "speed_km_per_s": 4.9, "lifetime_ps": 15, "percent_of_heat": 3.1}, {"branch": 3, "at": "q = (0, 1/5, 0)", "equivalent_wavevectors": 2, "frequency_cm-1": 60, "speed_km_per_s": 7.9, "lifetime_ps": 4.4, "percent_of_heat": 2.6}, {"branch": 1, "at": "q = (1/7, 0, 0)", "equivalent_wavevectors": 2, "frequency_cm-1": 24, "speed_km_per_s": 3.0, "lifetime_ps": 30, "percent_of_heat": 2.5}, {"branch": 4, "at": "q = (1/7, 1/5, 0)", "equivalent_wavevectors": 4, "frequency_cm-1": 74, "speed_km_per_s": 6.5, "lifetime_ps": 2.6, "percent_of_heat": 1.7}, {"branch": 3, "at": "q = (1/7, 0, −1/7)", "equivalent_wavevectors": 2, "frequency_cm-1": 53, "speed_km_per_s": 5.6, "lifetime_ps": 6.0, "percent_of_heat": 1.7}, {"branch": 1, "at": "q = (0, 1/5, 1/7)", "equivalent_wavevectors": 4, "frequency_cm-1": 36, "speed_km_per_s": 3.6, "lifetime_ps": 7.8, "percent_of_heat": 1.6}, {"branch": 2, "at": "q = (0, 1/5, 0)", "equivalent_wavevectors": 2, "frequency_cm-1": 26, "speed_km_per_s": 3.5, "lifetime_ps": 14, "percent_of_heat": 1.6}, {"branch": 3, "at": "q = (1/7, 0, 0)", "equivalent_wavevectors": 2, "frequency_cm-1": 56, "speed_km_per_s": 7.0, "lifetime_ps": 3.6, "percent_of_heat": 1.6}], "heat_capacity_weighted_anharmonic_linewidth_percent_of_frequency": 4.4, "cubic_forces_at_classical_thermal_displacements_percent_of_harmonic": 21, "four_phonon_percent_of_heat_carrying_phonons_scattering": 12, "tunnelling_percent_of_conductivity": 24}, "structure": {"cell": {"a": 6.713, "b": 8.987, "c": 7.021, "beta": 112.97}, "sites": [["Sr", "4e", 0, 0.3315, 0.25], ["V", "4a", 0, 0, 0], ["P", "4e", 0, 0.6834, 0.25], ["O", "4e", 0, 0.0635, 0.25], ["O", "8f", 0.0988, 0.2186, 0.6275], ["O", "8f", 0.1723, 0.4187, 0.9063]], "relaxed_in": "r²SCAN+U (U = 1 eV on V)", "starting_structure": "a calculated one from the Alexandria database"}, "ground_state": {"method": "r²SCAN+U", "program": "dft", "energy_above_hull_meV_per_atom": 31, "magnetic_order": "ferromagnetic", "kind_of_order_is_decided_in_this_method": false}, "notes_on_the_results": {"notes": ["Those differ slightly, which adds to the error of any difference between the runs, and can by itself fail a check.", "The conductivity would be 13% higher without four-phonon scattering, and 1% lower in the relaxation-time approximation.", "Our own correction for the longest sound waves, which phono3py's mesh samples poorly, gives 9% of the conductivity.", "The grains' walls are taken to scatter every phonon. The conductivity in grains includes 0.55 W/(m K) of tunnelling, which was calculated again with the walls' scattering added to the modes' widths. The values by axis within one grain include tunnelling.", "Tunnelling isn't calculated again for the mean values without four-phonon scattering and with one isotope of each element, but is held at 0.55 W/(m K).", "By the fitted force constants, the lowest optical mode at Γ is 61 cm⁻¹, moving the atoms mostly along c, with 88% of its kinetic energy on Sr; and the lowest mode of the waves that double the cell, at q = (1/2, 1/2, 1/2), is 52 cm⁻¹, with 73% of its kinetic energy on Sr and 19% on O. A mode can be low because its atoms are heavy, so these shares needn't show which atom is held most loosely. But a separate calculation by frozen waves gave 38 cm⁻¹ for the lowest mode of the waves that double the cell. So at least one of the two calculations is off there, and the conductivity may be too.", "At 600 K its phonons are strongly damped. Heat then also shifts their frequencies, which is left out, and can change the value by a third or more.", "A separate calculation of its harmonic spectrum, by frozen waves, found no imaginary mode at its own wavevectors.", "The remaining notes are on the crystal's structure and ground state.", "The magnetic order is undecided, since the lowest states are too close to rank with confidence."]}, "run_times": {"this_property": ["Drawing of randomly displaced supercells: 2 s on 4 vCPUs (AMD EPYC).", "r²SCAN+U single point, 89 runs (spin-polarised): from 33 s (80 atoms, 4 k-points) to 4.9 min (80 atoms, 18 k-points) on 16 vCPUs (AMD EPYC), summing to 2.4 h.", "r²SCAN+U single point (80 atoms, 9 k-points, spin-polarised): 30 min on 16 vCPUs (AMD EPYC).", "PBEsol+U single point, 4 runs (16 atoms, spin-polarised): from 9 s (30 k-points, light settings) to 15 s (48 k-points) on 4 vCPUs (AMD EPYC), summing to 46 s.", "PBEsol+U single point, 2 runs (16 atoms, spin-polarised): 13 s (245 k-points) and 16 s (240 k-points) on 16 vCPUs (AMD EPYC).", "PBEsol+U search for the lowest filling of the orbitals, 2 runs (16 atoms, 18 k-points, spin-polarised, light settings): 6 s to 2.3 min each on 4 vCPUs (AMD EPYC).", "PBEsol+U relaxation (16 atoms, 100 k-points, spin-polarised, 6 steps): 13 s on 16 vCPUs (AMD EPYC).", "PBEsol+U single point with band energies, 2 runs (16 atoms, 245 k-points, spin-polarised): 13 s (bands at 50 k-points) and 21 s (bands at 196 k-points) on 16 vCPUs (AMD EPYC).", "PBEsol+U DFPT permittivity and Born charges with their ground state (16 atoms, 120 k-points, further k-points of its own for the field's response, spin-polarised): 2.0 min on 16 vCPUs (AMD EPYC).", "phono3py and FourPhonon, phonon Boltzmann transport with three-phonon scattering and randomly sampled four-phonon processes, after a fit of force constants to given forces (16 atoms, 490 three-phonon q-points): 6.6 min on 16 vCPUs (Intel Xeon).", "Together these used 50 vCPU-hours."]}}